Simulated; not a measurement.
{"formula": "Mg2GaNbN4", "space_group": "Pmn2_1", "property": "band gap", "method": {"name": "HSE06, without phonons or spin–orbit coupling, but for the values that name the coupling", "program": "dft", "known_error": "In our tests on crystals other than halides to which it gave 4 to 6 eV, HSE06 missed 14 measured band gaps by 0.4 eV on average, nearly always too narrow, and 28 edges of absorption by as much, either way."}, "notes": ["HSE06's band edges were sought on its k-mesh, at points where the ground state's bands lie at or near their edges, and where its own levels pointed to a narrower gap. So a place that symmetry doesn't fix is usually taken from those bands, and is only rough.", "Coordinates of k are in the reciprocal axes of the conventional cell."], "structure": {"cell": {"a": 6.632, "b": 5.84, "c": 5.222}, "sites": [["Mg", "4b", 0.2498, 0.1668, 0], ["Ga", "2a", 0, 0.333, 0.4939], ["Nb", "2a", 0, 0.6601, 0.9944], ["N", "2a", 0, 0.3489, 0.1196], ["N", "2a", 0, 0.6484, 0.6242], ["N", "4b", 0.249, 0.8201, 0.0956]], "relaxed_in": "r²SCAN", "starting_structure": "a calculated one from the Alexandria database"}, "values": {"band_gap_eV": 4.16, "gap_type": "indirect", "valence_top_at": "near k = (0, 0, 0.4)", "conduction_bottom_at": "near k = (0, 0.33, 0)", "least_direct_gap_eV": 4.27, "least_direct_gap_at": "near k = (0, 0.33, 0)", "band_gap_with_spin_orbit_eV": 4.15}, "ground_state": {"method": "r²SCAN", "program": "dft", "energy_above_hull_meV_per_atom": 60, "band_gap_eV": 3.38, "magnetic_order": "none"}, "notes_on_the_results": {"notes": ["The gap with spin–orbit coupling is HSE06's, less the 0.01 eV that the coupling takes from the gap in r²SCAN on this structure."]}, "run_times": {"this_property": ["HSE06 single point with band energies (16 atoms, 36 k-points, bands at 11 k-points): 24 s on 16 vCPUs (AMD EPYC).", "r²SCAN+SOC single point with band energies (16 atoms, 48 k-points, with a search for the band edges over many further k-points): 39 s on 16 vCPUs (AMD EPYC).", "Together these used 17 vCPU-minutes.", "Of these, the runs added for a study of the band edges with spin–orbit coupling (methods run: r²SCAN+SOC) used 10 vCPU-minutes.", "A calculation may also rest on runs that weren't added for it."]}}